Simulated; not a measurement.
{"formula": "Sc2NiRu5B2", "space_group": "P4/mbm", "property": "plasma frequency and Fermi velocity", "method": {"name": "r²SCAN", "program": "The DFT code and BoltzTraP2 26.3.1", "known_error": "In our tests on 28 metals, its plasma frequencies missed the measured ones by 13% in the median and were mostly too high, most of all in the magnets Fe and FeSn, at 1.7 and 2.6 times the measured."}, "notes": ["BoltzTraP2 interpolated the bands from 560 irreducible k-points. The sums over the Fermi surface are at 300 K, without spin–orbit coupling. The plasma frequency is Drude's, unscreened. All electrons are taken to have one mean free path λ, which isn't calculated. Correlations that make electrons heavier are left out."], "structure": {"cell": {"a": 9.188, "c": 3.015}, "sites": [["Sc", "4g", 0.1742, 0.6742, 0], ["Ni", "2a", 0, 0, 0], ["Ru", "2c", 0, 0.5, 0.5], ["Ru", "8j", 0.0718, 0.2111, 0.5], ["B", "4g", 0.3743, 0.8743, 0]], "relaxed_in": "r²SCAN", "starting_structure": "a calculated one from the Alexandria database"}, "values": {"plasma_frequency_eV": 3.3, "rms_fermi_velocity_1e5_m_per_s": 2.5, "resistivity_times_mean_free_path_1e-16_ohm_m2": 13.4, "lowest_plasma_frequency_eV": 2.41, "highest_plasma_frequency_eV": 4.6, "resistivity_times_mean_free_path_along_best_axis_1e-16_ohm_m2": 8.3, "resistivity_times_mean_free_path_along_worst_axis_1e-16_ohm_m2": 19.4}, "ground_state": {"method": "r²SCAN", "program": "dft", "energy_above_hull_meV_per_atom": 50, "magnetic_order": "none"}, "notes_on_the_results": {"notes": ["The plasma frequency is 2.41 eV in the ab plane and 4.60 along c, with a root mean square of 3.30. On their own k-mesh, these sums have 0.85 states per eV and atom at the Fermi level.", "The resistivity times λ is 19.4 × 10⁻¹⁶ Ω m² in the ab plane and 8.30 along c, with a harmonic mean of 13.4."]}, "run_times": {"this_property": ["r²SCAN single point with band energies, 7 runs (20 atoms, 162 k-points): from 13 s (bands at 45 k-points) to 90 s (bands at 320 k-points) on 16 vCPUs, summing to 4.9 min.", "BoltzTraP2, band interpolation and Boltzmann transport, 4 runs (20 atoms): from 4 s (18 bands, 45 irreducible k-points) to 7 s (19 bands, 560 irreducible k-points) on 4 vCPUs (AMD EPYC), summing to 22 s.", "Together these used 80 vCPU-minutes."]}}